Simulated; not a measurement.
{"formula": "LaMn7O12", "space_group": "Im-3", "property": "surface energy and work function", "of": {"face": "(1 1 0)", "terminations": ["2 O, with O at 0.22 Å beneath it as cut", "2 O, with Mn4O2 at 1.01 Å beneath it as cut"]}, "method": {"name": "r²SCAN on a slab", "program": "dft", "known_error": "In our r²SCAN tests on four faces of Fe and Ni, work functions were 0.25 to 1.0 eV too low, and Fe's mean surface energy matched measurement; other magnets' are untested."}, "notes": ["The slab was started in the crystal's magnetic order, and no other was tried at the face.", "The surface stress is rough: in our test on one face of a metal, it went from 0.8 to 1.9 N/m with the mesh and the thickness.", "The moments are sizes, for each element's outermost atoms, however deep those lie. Each is within a sphere whose radius is about 0.4 of its atom's shortest bond, so a change in that bond at the face changes the value by that alone.", "The cut breaks 12.7 Mn–O (1.94 to 1.99 Å) and 7.6 La–O (2.65 Å) bonds per nm², besides 7.6 Mn–O (2.80 Å) contacts, for the two new faces together.", "The slab's two sides differ, so its energy and stress are their means, and any pair of numbers is in the order of the terminations.", "The slab's atoms weren't shaken in DFT, so any distortion that orders the orbitals at the face may have been missed. In our tests with a U on six faces whose ions have a choice of orbitals, shaking lowered two surface energies, by 12 and 23%.", "The slab is bare and stoichiometric. A learned potential (PET-OMat) chose its cut and starting positions, from which r²SCAN relaxed it, with its middle held. A reconstruction may have been missed, and no other thickness was tried.", "The remaining notes are on the crystal's structure and ground state.", "Without a U, r²SCAN can turn an insulating oxide or halide with moments into a metal.", "r²SCAN can give a metal moments that are too large, or that the real one lacks, and can choose the wrong order.", "r²SCAN's large moments on Mn made several metals' volumes over 5% too large in our tests."], "caution": "Some of these results are doubtful; see the notes after them.", "values": {"mean_surface_energy_J_per_m2": 1.16, "work_function_eV": [4.67, 5.29], "mean_tensile_surface_stress_averaged_over_directions_N_per_m": 3.3, "outer_atoms_move_out_from_slab_middle_A": [{"O": -0.11}, {"O": -0.24}], "moment_within_spheres_of_topmost_atoms_μB": [{"Mn": 3.19}, {"Mn": {"least": 3.22, "greatest": 3.74}}], "their_moment_within_spheres_in_the_crystal_μB": [{"Mn": 3.4}, {"Mn": 3.41}]}, "structure": {"cell": {"a": 7.457}, "sites": [["La", "2a", 0, 0, 0], ["Mn", "6b", 0, 0.5, 0.5], ["Mn", "8c", 0.25, 0.25, 0.25], ["O", "24g", 0, 0.176, 0.3093]], "relaxed_in": "r²SCAN", "starting_structure": "a calculated one from the Materials Project", "slab": {"atoms": 40, "thickness_A": 10.5, "surface_cell": {"a": 6.46, "b": 6.46, "gamma": 109.5}}}, "ground_state": {"method": "r²SCAN", "program": "dft", "energy_above_hull_meV_per_atom": 5, "magnetic_order": "ferromagnetic"}, "notes_on_the_results": {"notes": ["In r²SCAN+U (U = 1.7 eV on Mn) the crystal is a metal. Here it's relaxed and cut without the U, which our slabs keep only for closed shells, or for magnets with a clear gap. The slab's d or f electrons may still have settled in other orbitals than the crystal's, which isn't checked directly.", "The remaining notes are on the crystal's structure and ground state.", "The crystal's relaxation began in space group C2/m with 20 atoms in the primitive cell, and ended within 0.03 Å of the higher symmetry of space group Im-3."]}, "run_times": {"this_property": ["The learned potential PET-OMat, first guess at the structure, which DFT may not use (20 atoms): 6 s on 4 vCPUs (AMD EPYC).", "The learned potential PET-OMat, screening and relaxations of candidate slabs, 4 runs: from 72 s (at most 96 atoms, 1 face) to 3.8 min (at most 148 atoms, 5 faces) on 16 vCPUs (AMD EPYC), summing to 9.8 min.", "r²SCAN relaxation in a fixed cell, 4 runs (spin-polarised, cell with vacuum): from 46 s (40 atoms, 36 k-points, 5 steps) to 4.0 min (80 atoms, 24 k-points, 6 steps) on 16 vCPUs (AMD EPYC), summing to 9.8 min.", "r²SCAN single point, 7 runs (spin-polarised): from 1.8 min (20 atoms, 1,053 k-points) to 7.8 min (60 atoms, 64 k-points, cell with vacuum) on 16 vCPUs, summing to 26 min.", "Together these used 12 vCPU-hours.", "These runs were for 4 cuts of its faces together."]}}